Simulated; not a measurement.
{"formula": "Fe5Al2Si", "space_group": "I4/mmm", "property": "magnetic moments under pressure", "method": {"name": "r²SCAN, from cells of slightly less and more volume with the shape and atoms relaxed, at 0 K", "program": "dft", "known_error": "In our tests of r²SCAN on three strongly magnetic metals, the net moment's fall with pressure was within 12% of the measured one in two of them, but three times too small in YFe₂, and in 29 crystals whose d ln m/d ln V was 1 or more, another meta-GGA found no magnetic order in half, and typically differed by a factor of two in the rest."}, "notes": ["The remaining notes are on the crystal's structure and ground state.", "r²SCAN puts the magnetic metals Cr, Fe and Co too low in energy beside many of their compounds, so one that has been made can seem unstable, most of all where that element is among its competing phases.", "r²SCAN can give a metal moments that are too large, or that the real one lacks, and can choose the wrong order."], "caution": "The crystal's structure or ground state is in some doubt; see the notes after the results.", "values": {"log_moment_slope_with_log_volume": 1.28, "hydrostatic_bulk_modulus_GPa": 135}, "structure": {"cell": {"a": 4.201, "c": 10.755}, "sites": [["Fe", "2a", 0, 0, 0], ["Fe", "8g", 0, 0.5, 0.1146], ["Al", "4e", 0, 0, 0.2475], ["Si", "2b", 0, 0, 0.5]], "relaxed_in": "r²SCAN", "starting_structure": "a calculated one from the Alexandria database"}, "ground_state": {"method": "r²SCAN", "program": "dft", "energy_above_hull_meV_per_atom": 85, "magnetic_order": "antiferromagnetic", "kind_of_order_is_decided_in_this_method": false}, "notes_on_the_results": {"notes": ["With 2% less and more volume (steps of 0.02 in ln V), and the shape and atoms relaxed, in the same magnetic order, the pressure changes by +2.76 and −2.64 GPa, which is a bulk modulus of 135 GPa. Each 1% of volume changes a by 0.46% and c by 0.07%.", "The integral of the spin density's size, which is 1.53 μB per atom, changes by −2.66% when squeezed and by +2.44% when stretched, so d ln m/d ln V is 1.28.", "The remaining notes are on the crystal's structure and ground state.", "Another structure of this formula, one from Alexandria in space group I4/mmm too, with much the same sites but 3% larger in volume, lies 27 meV per atom below the crystal.", "The magnetic order is undecided, since the lowest states are too close to rank with confidence.", "Against the structure on which the magnetic orders were first compared, the lowest one's relaxation shifts atoms by up to 0.05 Å."]}, "run_times": {"this_property": ["r²SCAN relaxation in a fixed cell, 7 runs (16 atoms, 432 k-points, spin-polarised): from 14 s (1 step) to 23 s (3 steps) on 16 vCPUs (AMD EPYC), summing to 2.3 min."]}}